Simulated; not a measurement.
{"formula": "SrRhAl2", "space_group": "Cmcm", "property": "orbital make-up of the electronic states", "method": {"name": "r²SCAN, with Löwdin's projections of the states", "program": "our DFT code", "known_error": "In our tests on 61 crystals, our DFT code and VASP agreed within 0.05 eV on a centre and 1 point on a share nine times in ten, but another choice of orbitals often changes a share by 10 to 60% of itself, and typically moves a centre by 0.1 eV, or by 0.3 for an early metal's d and 0.7 for a metal's p."}, "notes": ["Our DFT code projects the states on free atoms' orbitals, made orthogonal by Löwdin's method, and our own script averages over energy, so counts and shares are approximate.", "A shell's centre is the mean energy of the middle 80% of its filled states, over all its element's atoms, and its marks are the means around their 10% and 90% points. Its count includes its share of the bonds, so a formally empty shell has one too.", "Energies are from the Fermi level, and states are counted down to −12 eV, or −17 for Al 3p. A shell may have gaps between its marks, so its centre is a mean and needn't be a level. Weight in a distant band can pull a mark far out, and the centre too.", "Densities of states are of both spins, and are converged to about 5%, except beside narrow peaks and in dips. Those at the Fermi level are averaged over about 0.1 eV, so beside a steep edge they take in its tail.", "The rest of the states lies in shells that aren't named, such as most elements' outer s, or in no orbital, as between the atoms. Most metals' empty p shells aren't projected on, so their neighbours' counts and shares take in part of that weight.", "The empty d shell of Sr is projected on for the shares, and not for the counts.", "The d shell of Sr is wide enough to take in part of the neighbours' states, so its weight at the Fermi level can be too high."], "values": {"filled_shells": {"Rh 4d": {"electrons_per_atom": 8.7, "centre_eV": -2.61, "lower_mark_eV": -4.3, "upper_mark_eV": -1.3}, "Al 3p": {"electrons_per_atom": 2.3, "centre_eV": -2.63, "lower_mark_eV": -6.0, "upper_mark_eV": -0.4}}, "states_at_the_fermi_level_per_eV_per_atom": 0.49, "mean_states_per_eV_per_atom_in_ranges_from_the_fermi_level": {"−1.5 to 0 eV": 0.54, "−0.3 to 0 eV": 0.46, "0 to 0.3 eV": 0.47, "0 to 1.5 eV": 0.41}, "shares_at_the_fermi_level_percent": {"Al 3p": 47, "Rh 4d": 21, "Sr 4d": 21, "the rest": 11}, "states_at_the_fermi_level_per_eV_per_atom_of_its_element": {"Sr 4d": 0.4, "Rh 4d": 0.41, "Al 3p": 0.45}}, "structure": {"cell": {"a": 4.225, "b": 11.455, "c": 7.299}, "sites": [["Sr", "4c", 0, 0.0471, 0.25], ["Rh", "4c", 0, 0.782, 0.25], ["Al", "8f", 0, 0.3142, 0.0625]], "relaxed_in": "r²SCAN", "starting_structure": "a calculated one from the Alexandria database"}, "ground_state": {"method": "r²SCAN", "program": "our DFT code", "energy_above_hull_meV_per_atom": 31, "magnetic_order": "none"}, "notes_on_the_results": {"notes": ["Within 1.5 eV of the Fermi level the density of states, per eV and atom and averaged over about 0.1 eV, is highest (0.69) at −0.70 eV. It stays above half of that from −1.38 to +1.13 eV. Within 1.5 eV of the Fermi level it is lowest (0.26) at the upper end of that range."]}, "run_times": {"this_property": ["Our DFT code, r²SCAN single point with density of states, 2 runs (8 atoms, 405 k-points, 2,601-point k-mesh for the density of states): 18 to 19 s each on 16 vCPUs (AMD EPYC).", "Of these, the runs added for the analysis of the shells (methods run: r²SCAN) used 5.1 vCPU-minutes.", "Of these, the runs added for the analysis of the Fermi level (methods run: r²SCAN) used 4.8 vCPU-minutes.", "A calculation may also rest on runs that weren't added for it."]}}